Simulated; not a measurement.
{"formula": "PtAsP", "space_group": "P2_13", "property": "band gap under pressure", "method": {"name": "r²SCAN, from cells of slightly less and more volume with the shape and atoms relaxed, at 0 K", "program": "dft", "known_error": "In our tests of r²SCAN on nine mostly stiff crystals without moments, the gap's dE/d ln V was on average 1.0 eV from the measured one and its dE/dP 7 meV per GPa, though a soft crystal's error per GPa can be many times that."}, "notes": ["The slopes leave out spin–orbit coupling, which can change them."], "structure": {"cell": {"a": 5.866}, "sites": [["Pt", "4a", 0.2591, 0.2591, 0.2591], ["As", "4a", 0.636, 0.636, 0.636], ["P", "4a", 0.8628, 0.8628, 0.8628]], "relaxed_in": "r²SCAN", "starting_structure": "a calculated one from the Materials Project"}, "values": {"gap_slope_with_pressure_meV_per_GPa": 30.8, "gap_slope_with_log_volume_eV": -5.26, "least_direct_gap_slope_with_log_volume_eV": -3.37, "hydrostatic_bulk_modulus_GPa": 171}, "ground_state": {"method": "r²SCAN", "program": "dft", "energy_above_hull_meV_per_atom": 17, "band_gap_eV": 0.81, "band_gap_with_spin_orbit_eV": 0.79, "magnetic_order": "none"}, "notes_on_the_results": {"notes": ["With 2% less and more volume (steps of 0.02 in ln V), and the shape and atoms relaxed, the pressure changes by +3.59 and −3.25 GPa, which is a bulk modulus of 171 GPa.", "The r²SCAN gap changes by +107 meV when squeezed and by −104 meV when stretched, so dE/d ln V is −5.26 eV and dE/dP is 30.8 meV per GPa.", "The least direct gap changes by +67 meV when squeezed and by −67 meV when stretched, so its dE/d ln V is −3.37 eV and its dE/dP is 19.7 meV per GPa.", "The remaining notes are on the crystal's structure and ground state.", "At its size, the gap in r²SCAN is typically 20 to 40% too narrow, by our tests, and can be under half the real one."]}, "run_times": {"this_property": ["r²SCAN relaxation in a fixed cell, 3 runs (12 atoms, 250 k-points): from 6 s (3 steps) to 12 s (4 steps) on 16 vCPUs (AMD EPYC), summing to 27 s.", "r²SCAN single point with band energies, 3 runs (12 atoms, 108 k-points, bands at 33 k-points): 15 to 19 s each on 4 vCPUs (AMD EPYC), summing to 49 s.", "Together these used 10 vCPU-minutes."]}}